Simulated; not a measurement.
{"formula": "Zr5Ge4", "space_group": "P4_12_12", "property": "surface energy and work function", "of": {"face": "(0 0 1)", "terminations": ["Zr, with Zr at 0.41 Å and Ge at 0.87 Å beneath it as cut", "Zr, with Ge at 0.47 Å beneath it as cut"]}, "method": {"name": "r²SCAN on a slab", "program": "dft", "known_error": "In our r²SCAN tests, work functions were 0.2 eV too low on average and up to 0.7 (37 faces of 16 crystals), and five elements' mean surface energies within 21% of measurement; compounds' are untested."}, "notes": ["The surface stress is rough: in our test on one face of a metal, it went from 0.8 to 1.9 N/m with the mesh and the thickness.", "The cut breaks 24.7 Zr–Ge (2.78 to 3.05 Å), 24.7 Zr–Zr (3.12 to 3.70 Å) and 3.8 Ge–Ge (2.71 Å) bonds per nm², for the two new faces together.", "The slab's two sides differ, so its energy and stress are their means, and any pair of numbers is in the order of the terminations.", "The slab is bare and stoichiometric. A learned potential (PET-OMat) chose its cut and starting positions, from which r²SCAN relaxed it, with its middle held. A reconstruction may have been missed, and no other thickness was tried."], "caution": "The crystal's structure or ground state is in some doubt; see the notes after the results.", "structure": {"cell": {"a": 7.259, "c": 13.199}, "sites": [["Zr", "4a", 0.1714, 0.1714, 0], ["Zr", "8b", 0.0009, 0.3448, 0.2191], ["Zr", "8b", 0.0017, 0.8462, 0.1231], ["Ge", "8b", 0.0394, 0.3022, 0.8162], ["Ge", "8b", 0.1408, 0.799, 0.9218]], "relaxed_in": "r²SCAN", "starting_structure": "a calculated one from the Materials Project", "slab": {"atoms": 36, "thickness_A": 13.2, "surface_cell": {"a": 7.26, "b": 7.26, "gamma": 90.0}}}, "values": {"mean_surface_energy_J_per_m2": 1.82, "work_function_eV": [3.26, 4.03], "mean_tensile_surface_stress_averaged_over_directions_N_per_m": 1.6, "outer_atoms_move_out_from_slab_middle_A": [{"Zr": -0.11}, {"Zr": -0.39}]}, "ground_state": {"method": "r²SCAN", "program": "dft", "energy_above_hull_meV_per_atom": 0, "magnetic_order": "none"}, "notes_on_the_results": {"notes": ["Another cut of this face gives 1.82 J/m², as the mean of its two sides.", "The remaining notes are on the crystal's structure and ground state.", "Learned potentials relaxed some other structures of this formula and put them higher, and DFT didn't calculate them, so one may still be lower."]}, "run_times": {"this_property": ["The learned potential PET-OMat, first guess at the structure, which DFT may not use (36 atoms): 12 s on 4 vCPUs (Intel Xeon).", "The learned potential PET-OMat, screening and relaxations of candidate slabs, 4 runs: from 55 s (at most 112 atoms, 1 face) to 3.0 min (at most 112 atoms, 9 faces) on 16 vCPUs (AMD EPYC), summing to 7.9 min.", "r²SCAN relaxation in a fixed cell, 5 runs (cell with vacuum): from 75 s (72 atoms, 12 k-points, 5 steps) to 4.5 min (72 atoms, 15 k-points, 5 steps) on 16 vCPUs (AMD EPYC), summing to 13 min.", "r²SCAN single point, 9 runs: from 79 s (36 atoms, 320 k-points) to 4.4 min (72 atoms, 32 k-points, cell with vacuum) on 16 vCPUs (AMD EPYC), summing to 27 min.", "Together these used 13 vCPU-hours.", "These runs were for 5 cuts of its faces together."]}}